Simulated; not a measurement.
{"formula": "CuGaICl3", "space_group": "P1", "property": "refractive index and optical absorption", "method": {"name": "r²SCAN+rVV10 by independent particles, moved to HSE06's gap, without excitons, local fields, phonons or spin–orbit coupling", "program": "dft", "known_error": "In our tests on 54 crystals with direct gaps over 1.2 eV, it missed the refractive index measured below the gap by 3% on average, while Abbe numbers were about a quarter too high, and absorption near the edge was often only half the measured."}, "notes": ["If p, d or f levels of I form a band edge, spin–orbit coupling mixes them, which can brighten a weak or forbidden transition, though not one that parity forbids, and can shrink the spread between polarisations.", "The onsets share the error of HSE06's gap. In our tests on 80 compounds of Cu or Ag, HSE06 missed the measured gap by 0.35 eV on average, and was usually too narrow.", "The remaining notes are on the crystal's structure and ground state.", "r²SCAN binds monovalent Cu in halides too weakly against divalent Cu and the metal, by 0.3 to 0.5 eV for each Cu atom in our tests against measurement. So it makes the real CuCl, CuBr and CuI unstable, and halides with less Cu too stable.", "r²SCAN+rVV10 puts Cu's and Ag's filled d levels too high, so such a compound's gap is typically 1 to 2 eV too narrow, and can close."], "caution": "Some of these results are doubtful; see the notes after them.", "values": {"refractive_index_at_long_wavelengths": 1.89, "electronic_permittivity": 3.57, "refractive_index_at_589_nm": 1.94, "refractive_index_at_589_nm_by_polarisation": {"at 37° from c": 1.89, "at 23° from a": 1.91, "at 54° from b": 2.01}, "birefringence_at_long_wavelengths": 0.107, "birefringence_at_589_nm": 0.125, "abbe_number": 25, "onset_of_direct_absorption_at_1_per_μm_eV": 3.77, "onset_above_band_gap_eV": 0.13, "onset_of_direct_absorption_at_10_per_μm_eV": 4.18, "direct_absorption_at_589_nm_per_μm": 0, "efficiency_of_an_ideal_solar_cell_0.5_μm_thick_by_direct_absorption_percent": 0.4}, "structure": {"cell": {"a": 5.463, "b": 5.7, "c": 6.365, "alpha": 112.29, "beta": 114.54, "gamma": 91.08}, "sites": [["Cu", "1a", 0, 0, 0], ["Ga", "1a", 0.256, 0.7644, 0.5059], ["I", "1a", 0.8495, 0.3861, 0.2448], ["Cl", "1a", 0.1428, 0.0981, 0.7409], ["Cl", "1a", 0.3708, 0.8841, 0.2612], ["Cl", "1a", 0.6148, 0.6633, 0.7578]], "relaxed_in": "r²SCAN+rVV10", "starting_structure": "a calculated one from the Open Quantum Materials Database"}, "ground_state": {"method": "r²SCAN+rVV10", "program": "dft", "energy_above_hull_meV_per_atom": 12, "magnetic_order": "none"}, "notes_on_the_results": {"notes": ["Every transition is moved up by 1.29 eV, which makes the least direct gap 3.64 eV, as in HSE06. That is also its band gap.", "The transition across r²SCAN+rVV10's least direct gap, at Γ, is weak: its Kane energy 2|p|²/m is 0.32 eV, as a mean over polarisations. The first transition at that point whose mean Kane energy is 1 eV or more lies 2.43 eV higher.", "Some polarisation reaches 1 per μm at 3.68 eV, and at 3.80 eV all of them do, a spread of 0.13 eV. The first polarisation lies at 40° from b and the last at 28° from a, 84° apart.", "Up to 11 eV, the mean ε₂, smoothed by 0.1 eV, has peaks of 1.7 at 4.6 eV, 3.4 at 7.0 eV and 5.9 at 10.0 eV.", "Spin–orbit coupling, which is left out, narrows the least direct gap by 0.05 eV, and may move the onsets by as much."]}, "run_times": {"this_property": ["HSE06 single point with band energies (6 atoms, 64 k-points, bands at 1 k-point): 24 s on 16 vCPUs (Intel Xeon).", "r²SCAN+rVV10 single point with independent-particle optics (6 atoms, 120 k-points, 60-point k-mesh for the optics, 65 bands, k·p interpolation between the k-points): 66 s on 4 vCPUs (Intel Xeon).", "r²SCAN+rVV10 single point with independent-particle optics (6 atoms, 120 k-points, 1 k-point for the optics, 12 empty bands): 48 s on 4 vCPUs (Intel Xeon).", "Together these used 14 vCPU-minutes."]}}